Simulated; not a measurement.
{"formula": "NaAg4F7", "space_group": "P1", "property": "refractive index and optical absorption", "method": {"name": "r²SCAN by independent particles, moved to HSE06's gap, without excitons, local fields, phonons or spin–orbit coupling", "program": "dft", "known_error": "We have no test on magnets, and in our tests on 54 other crystals with direct gaps over 1.2 eV, it missed the refractive index measured below the gap by 3% on average."}, "notes": ["The onsets share the error of HSE06's gap. We have no test on such magnets, and in our tests on 44 magnetic insulators of 3d metals HSE06 missed the measured gap by 0.7 eV on average.", "The remaining notes are on the crystal's structure and ground state.", "r²SCAN can choose the wrong magnetic order, or give one to a crystal that really has none."], "caution": "Some of these results are doubtful; see the notes after them.", "values": {"refractive_index_at_long_wavelengths": 2.2, "electronic_permittivity": 4.86, "refractive_index_at_589_nm": 2.78, "refractive_index_at_589_nm_by_polarisation": {"at 32° from c": 2.82, "at 48° from b": 1.86, "at 37° from a": 3.52}, "birefringence_at_long_wavelengths": 0.74, "birefringence_at_589_nm": 1.663, "abbe_number": null, "onset_of_direct_absorption_at_1_per_μm_eV": 1.82, "onset_above_band_gap_eV": 0.03, "onset_of_direct_absorption_at_10_per_μm_eV": 1.84, "direct_absorption_at_589_nm_per_μm": 43, "efficiency_of_an_ideal_solar_cell_0.5_μm_thick_by_direct_absorption_percent": 26.2}, "structure": {"cell": {"a": 3.297, "b": 5.636, "c": 9.551, "alpha": 105.62, "beta": 92.38, "gamma": 99.84}, "sites": [["Na", "1a", 0, 0, 0], ["Ag", "1a", -0.1182, 0.7722, 0.5822], ["Ag", "1a", 0.2146, 0.3802, 0.7758], ["Ag", "1a", 0.5242, 0.1667, 0.3782], ["Ag", "1a", 0.7597, 0.5506, 0.1582], ["F", "1a", -0.166, 0.7084, 0.7889], ["F", "1a", 0.0767, 0.2948, 0.2211], ["F", "1a", 0.1706, 0.4575, 0.5283], ["F", "1a", 0.4435, 0.8052, 0.0954], ["F", "1a", 0.5801, 0.268, 0.957], ["F", "1a", 0.5854, 0.0835, 0.6292], ["F", "1a", 0.92, 0.8167, 0.3674]], "relaxed_in": "r²SCAN", "starting_structure": "a calculated one from the Alexandria database"}, "ground_state": {"method": "r²SCAN", "program": "dft", "energy_above_hull_meV_per_atom": 2, "magnetic_order": "antiferromagnetic"}, "notes_on_the_results": {"notes": ["Every transition is moved up by 1.16 eV, which makes the least direct gap 1.82 eV, as in HSE06. The band gap in HSE06 is 1.80 eV, and without phonons nothing is absorbed between the two.", "The transition across r²SCAN's least direct gap is weak: its Kane energy 2|p|²/m is 0.02 eV, as a mean over polarisations. No transition at that point up to 3.0 eV higher has a mean Kane energy of 1 eV. But absorption is strong just above that gap, so the transition across the least direct gap doesn't describe the edge.", "Up to 9 eV, the mean ε₂, smoothed by 0.1 eV, has peaks of 10 at 2.1 eV, 0.49 at 3.9 eV and 2.2 at 5.4 eV.", "Light of 589 nm lies above the direct gap, so the index there is the real part of a complex one, which we haven't tested and which can change fast with the wavelength. The mean index doesn't rise from 656 nm to 486, where it is 3.47 and 1.26, so it has no Abbe number.", "Sunlight (AM1.5G) offers 19.7 mA/cm² above the band gap of 1.80 eV, of which a film 500 nm thick on a mirror, with no reflection at its front, absorbs 19.0. With only the radiative loss of a perfect absorber with that gap, a film's efficiency would be 26.2%. That is as uncertain as the absorption near the edge.", "The shift exceeds the gap that it corrects, so the strength of the absorption near the edge is uncertain. Where that absorption is strong, the index is uncertain too, even at long wavelengths. In a magnet one shift for all transitions is crude, and those within an ion's own shell, which colour many such crystals, are missing.", "The remaining notes are on the crystal's structure and ground state.", "The crystal's relaxation moved far from the starting structure.", "Without a U, the gap in r²SCAN of a compound with moments on an open d shell can be several times too narrow."]}, "run_times": {"this_property": ["HSE06 single point with band energies (24 atoms, 24 k-points, bands at 7 k-points, spin-polarised): 71 s on 16 vCPUs (AMD EPYC).", "r²SCAN single point with independent-particle optics (24 atoms, 140 k-points, 206 bands, k·p interpolation between the k-points, spin-polarised): 2.5 min on 16 vCPUs (AMD EPYC).", "r²SCAN single point with independent-particle optics (24 atoms, 140 k-points, 1 k-point for the optics, 31 empty bands, spin-polarised): 81 s on 16 vCPUs (AMD EPYC).", "Together these used 81 vCPU-minutes."]}}